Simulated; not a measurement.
{"formula": "Ce2Np2N7", "space_group": "Fd-3m", "property": "band gap", "method": {"name": "HSE06, without phonons or spin–orbit coupling", "program": "dft", "known_error": "We have no test on such magnets, and in our tests on four magnetic dioxides of actinides HSE06 missed the measured gap by 0.3 eV on average."}, "notes": ["The least direct gap is taken within one spin.", "Spin–orbit coupling, which is left out, splits the 5f bands of neptunium, and may change this gap markedly.", "HSE06 with spin–orbit coupling isn't set up here for magnets.", "The remaining notes are on the crystal's structure and ground state.", "A partly filled 5f shell has several states in r²SCAN, and a calculation can end in one that is up to 0.1 eV per atom above the lowest, with another gap and another ranking of the magnetic orders.", "The ground state's moments on neptunium are the spins alone, without the orbital moments that spin–orbit coupling brings. The real moments on neptunium, and their order, may be quite different, or they may vanish.", "r²SCAN puts the filled 5f levels of neptunium too high and the empty ones too low, so the real gap may be much wider than r²SCAN's.", "The ground state's two gaps alone don't show whether spin–orbit coupling has inverted the bands.", "r²SCAN can choose the wrong magnetic order, or give one to a crystal that really has none."], "caution": "The crystal's structure or ground state is in some doubt; see the notes after the results.", "structure": {"origin_choice": 2, "cell": {"a": 10.711}, "sites": [["Ce", "16c", 0, 0, 0], ["Np", "16d", 0.5, 0.5, 0.5], ["N", "8a", 0.125, 0.125, 0.125], ["N", "48f", 0.4133, 0.125, 0.125]], "relaxed_in": "r²SCAN", "starting_structure": "a calculated one from the Alexandria database"}, "values": {"band_gap_eV": 1.63, "gap_type": "between opposite spins", "valence_top_at": "X", "conduction_bottom_at": "Γ", "least_direct_gap_eV": 1.87, "least_direct_gap_at": "X", "band_gap_with_spin_orbit_eV": null}, "ground_state": {"method": "r²SCAN", "program": "dft", "energy_above_hull_meV_per_atom": 11, "band_gap_eV": 0.57, "band_gap_with_spin_orbit_eV": 0.33, "magnetic_order": "ferromagnetic"}, "notes_on_the_results": {"notes": ["The valence top is in the minority spin, and the conduction bottom in the other.", "The remaining notes are on the crystal's structure and ground state.", "In its magnetic order, a distortion strains the crystal by up to 0.6% and shifts atoms by up to 0.03 Å, which is averaged out in the structure that is given."]}, "run_times": {"this_property": ["HSE06 single point with band energies, 2 runs (22 atoms, 3×3×3 k-mesh, bands at 6 k-points, spin-polarised): 5.3 to 9.4 min each on 16 vCPUs.", "PBEsol+U single point, 2 runs (22 atoms, 2×2×2 k-mesh, spin-polarised): 23 to 41 s each on 4 vCPUs.", "PBEsol+U search for the lowest filling of the orbitals (22 atoms, 2×2×2 k-mesh, spin-polarised, light settings): 64 s on 4 vCPUs (AMD EPYC).", "Together these used 4.1 vCPU-hours."]}}